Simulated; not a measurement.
{"formula": "La3Ir2Ga3", "space_group": "Cmcm", "property": "plasma frequency and Fermi velocity", "method": {"name": "r²SCAN", "program": "The DFT code and BoltzTraP2 26.3.1", "known_error": "In our tests on 28 metals, its plasma frequencies missed the measured ones by 13% in the median and were mostly too high, most of all in the magnets Fe and FeSn, at 1.7 and 2.6 times the measured."}, "notes": ["BoltzTraP2 interpolated the bands from 1872 irreducible k-points. The sums over the Fermi surface are at 300 K, without spin–orbit coupling. The plasma frequency is Drude's, unscreened. All electrons are taken to have one mean free path λ, which isn't calculated. Correlations that make electrons heavier are left out."], "values": {"plasma_frequency_eV": 3.23, "rms_fermi_velocity_1e5_m_per_s": 3.61, "resistivity_times_mean_free_path_1e-16_ohm_m2": 17.9, "lowest_plasma_frequency_eV": 2.83, "highest_plasma_frequency_eV": 3.9, "resistivity_times_mean_free_path_along_best_axis_1e-16_ohm_m2": 12.6, "resistivity_times_mean_free_path_along_worst_axis_1e-16_ohm_m2": 22.9}, "structure": {"cell": {"a": 4.251, "b": 11.056, "c": 15.682}, "sites": [["La", "4c", 0, 0.1616, 0.25], ["La", "8f", 0, 0.4396, 0.1055], ["Ir", "8f", 0, 0.2752, 0.6126], ["Ga", "4c", 0, 0.8646, 0.25], ["Ga", "8f", 0, 0.1623, 0.0343]], "relaxed_in": "r²SCAN", "starting_structure": "a calculated one from the Alexandria database"}, "ground_state": {"method": "r²SCAN", "program": "dft", "energy_above_hull_meV_per_atom": 35, "magnetic_order": "none"}, "notes_on_the_results": {"notes": ["The plasma frequency is 3.90 eV along a, 2.84 along c and 2.83 along b, with a root mean square of 3.23. On their own k-mesh, these sums have 0.71 states per eV and atom at the Fermi level.", "The resistivity times λ is 12.6 × 10⁻¹⁶ Ω m² along a, 22.2 along b and 22.9 along c, with a harmonic mean of 17.9."]}, "run_times": {"this_property": ["r²SCAN single point with band energies, 10 runs (16 atoms, 180 k-points): from 22 s (bands at 54 k-points) to 87 s (bands at 936 k-points) on 16 vCPUs (AMD EPYC), summing to 10 min.", "BoltzTraP2, band interpolation and Boltzmann transport, 5 runs (16 atoms): from 2 s (12 bands, 114 irreducible k-points) to 20 s (12 bands, 1,872 irreducible k-points) on 4 vCPUs (AMD EPYC), summing to 34 s.", "Together these used 2.7 vCPU-hours."]}}